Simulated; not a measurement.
{"formula": "HfTiO4", "space_group": "P1", "property": "vacancy", "of": {"defect": "O vacancy", "site": ["O", "1a", 0.2629, 0.5744, 0.1598], "charge": 0}, "method": {"name": "r²SCAN supercell, relaxed in a fixed cell", "program": "dft", "known_error": "In 25 pure metals the vacancy's energy was 0.3 eV from the measured one on average and up to 1.1 eV off, and O's in twelve oxides 0.8 eV and up to 1.9; no alloy or metallic compound was checked, and of magnetic compounds only two oxides, whose O vacancies were 0.3 and 0.9 eV too high."}, "notes": ["Those differ slightly, which adds to the error of any difference between the runs, and can by itself fail a check.", "It is in a supercell of 96 atoms that repeats every 11.0 Å.", "In the compound the chemical potential of O is at most its element's, and wherever it is lower, the vacancy costs less by as much.", "Only the neutral defect was calculated, though in a crystal with a gap a charged one may cost less.", "An element's sites are numbered in the order in which the structure lists them.", "The values leave out spin–orbit coupling.", "The remaining notes are on the crystal's structure and ground state.", "In a wide-gap oxide of Ti, V, Nb, Ta, Mo or W, the gap in r²SCAN is typically 0 to 15% below the measured edge of absorption, by our tests."], "values": {"formation_energy_with_its_atom_put_in_its_element_eV": 5.88, "the_same_with_no_atom_moved_eV": 6.22, "element_as": "O₂ molecules", "change_of_net_moment_muB": null}, "structure": {"cell": {"a": 4.753, "b": 5.609, "c": 10.083, "alpha": 90.34, "beta": 91.18, "gamma": 90.11}, "sites": [["Hf", "1a", 0, 0, 0], ["Hf", "1a", 0.004, 0.0089, 0.4955], ["Hf", "1a", 0.0099, 0.3785, 0.7545], ["Hf", "1a", 0.5113, 0.5134, 0.4921], ["Ti", "1a", 0.0044, 0.3795, 0.2435], ["Ti", "1a", 0.5012, 0.8626, 0.7501], ["Ti", "1a", 0.5002, 0.8772, 0.2459], ["Ti", "1a", 0.5044, 0.515, 1.0023], ["O", "1a", 0.2124, 0.3056, 0.4047], ["O", "1a", 0.2282, 0.075, 0.1707], ["O", "1a", 0.2414, 0.2994, 0.9241], ["O", "1a", 0.2514, 0.0775, 0.6676], ["O", "1a", 0.2629, 0.5744, 0.1598], ["O", "1a", 0.2825, 0.5877, 0.659], ["O", "1a", 0.2755, 0.7895, 0.9046], ["O", "1a", 0.297, 0.8061, 0.4044], ["O", "1a", 0.7012, 0.8023, 0.0878], ["O", "1a", 0.7207, 0.5807, 0.8464], ["O", "1a", 0.7338, 0.7962, 0.5942], ["O", "1a", 0.7528, 0.5846, 0.327], ["O", "1a", 0.7567, 0.082, 0.3271], ["O", "1a", 0.77, 0.0725, 0.8292], ["O", "1a", 0.7727, 0.3116, 0.0832], ["O", "1a", 0.7896, 0.2965, 0.5833]], "relaxed_in": "r²SCAN", "starting_structure": "a calculated one from the Materials Project"}, "ground_state": {"method": "r²SCAN", "program": "dft", "energy_above_hull_meV_per_atom": 29, "magnetic_order": "none"}, "notes_on_the_results": {"notes": ["Of the sites that DFT relaxed, the cheapest is O5.", "Relaxing moves the nearest atoms: 3 Ti by 0.12 to 0.38 Å outwards.", "Some of its spins oppose each other, with up to 0.4 μB on one atom. A state with another net moment lies within 0.01 eV of this one, so its moment is unsure. The crystal's gap in r²SCAN is 3.40 eV, and the vacancy leaves 1.0 electrons in it, about 2.8 eV above the valence band, and 1.0 electrons in it, about 3.1 eV above the valence band.", "A learned potential (PET-OMat) gave DFT its first guesses, and found no other low minimum by pushing the atoms around this vacancy. A single point with spin on the lowest form without it kept its moment, but lay higher, so that form was also relaxed with spin. As its net moment died, it was relaxed again with that held at first. That gave the lowest form. Such a starting structure might lower another site too. Such a search can miss a still lower form. Also relaxed: O5 from its first guess, 0.15 eV higher (its largest move is Ti's 0.32 Å and its highest filled level lies about 3.0 eV above the valence band); O13 from its first guess, 0.29 eV higher (its largest move is Ti's 0.49 Å, its shortest new contact is O–Ti at 1.80 Å and its highest filled level lies about 3.3 eV above the valence band); O7, 0.33 eV higher (its largest move is O's 0.10 Å and its highest filled level lies about 2.7 eV above the valence band); O10, 0.35 eV higher; O9, 0.36 eV higher; O12, 0.42 eV higher; O13 from the undistorted crystal, 0.42 eV higher; O15, 0.50 eV higher; O2, 0.50 eV higher; O4 from its first guess, 0.50 eV higher; O6, 0.60 eV higher; O11, 0.63 eV higher; and 4 more. Part of that comparison is only on the relaxation's coarser k-points. Further sites were relaxed only with that potential, which puts O8 and O16 higher, though it can misrank them."]}, "run_times": {"this_property": ["The learned potential PET-OMat, relaxations of a supercell with a vacancy (95 atoms, 16 defect positions): 94 s on 16 vCPUs (Intel Xeon).", "r²SCAN relaxation in a fixed cell, 24 runs (95 atoms, 8 k-points): from 52 s (6 steps) to 8.1 min (spin-polarised, 8 steps) on 16 vCPUs, summing to 59 min.", "r²SCAN single point, 62 runs: from 12 s (24 atoms, 108 k-points) to 3.6 min (95 atoms, 8 k-points, spin-polarised) on 16 vCPUs, summing to 95 min.", "r²SCAN single point (24 atoms, 32 k-points): 23 s on 4 vCPUs (AMD EPYC).", "r²SCAN relaxation in a fixed cell (95 atoms, 8 k-points, spin-polarised, 8 steps): 1.8 h on 16 vCPUs (Intel Xeon).", "r²SCAN relaxation in a fixed cell, 4 runs (8 k-points): from 60 s (96 atoms, 6 steps) to 3.8 min (95 atoms, spin-polarised, 7 steps) on 16 vCPUs (Intel Xeon), summing to 8.2 min.", "r²SCAN single point, 8 runs (95 atoms, 8 k-points, spin-polarised): 4.8 to 22 min each on 4 vCPUs (Intel Xeon), summing to 75 min.", "r²SCAN single point (95 atoms, 3×3×3 k-mesh, spin-polarised): 5.2 min on 16 vCPUs (Intel Xeon).", "Together these used 78 vCPU-hours.", "Its runs, timed or not, include those on the perfect crystal, but not any shared ones behind its element's energy."]}}